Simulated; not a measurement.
{"formula": "ZnMoO4", "space_group": "P2_1/c", "property": "band gap under pressure", "method": {"name": "r²SCAN, from cells of slightly less and more volume with the shape and atoms relaxed, at 0 K", "program": "dft", "known_error": "In our tests of r²SCAN on nine mostly stiff crystals without moments, the gap's dE/d ln V was on average 1.0 eV from the measured one and its dE/dP 7 meV per GPa, though a soft crystal's error per GPa can be many times that."}, "notes": ["The remaining notes are on the crystal's structure and ground state.", "In a wide-gap oxide of Ti, V, Nb, Ta, Mo or W, the gap in r²SCAN is typically 0 to 15% below the measured edge of absorption, by our tests."], "caution": "The crystal's structure or ground state is in some doubt; see the notes after the results.", "structure": {"cell": {"a": 5.243, "b": 8.404, "c": 8.27, "beta": 113.31}, "sites": [["Zn", "4e", 0.0808, 0.0358, 0.3351], ["Mo", "4e", 0.3553, 0.6967, 0.5675], ["O", "4e", 0.124, 0.6359, 0.0135], ["O", "4e", 0.251, 0.5705, 0.3807], ["O", "4e", 0.3197, 0.5979, 0.7446], ["O", "4e", 0.305, 0.23, 0.3696]], "relaxed_in": "r²SCAN", "starting_structure": "a calculated one from the Alexandria database"}, "values": {"gap_slope_with_pressure_meV_per_GPa": -45.0, "gap_slope_with_log_volume_eV": 2.35, "least_direct_gap_slope_with_log_volume_eV": 2.23, "hydrostatic_bulk_modulus_GPa": 52.2}, "ground_state": {"method": "r²SCAN", "program": "dft", "energy_above_hull_meV_per_atom": 0, "band_gap_eV": 3.65, "magnetic_order": "none"}, "notes_on_the_results": {"notes": ["With 2% less and more volume (steps of 0.02 in ln V), and the shape and atoms relaxed, the pressure changes by +1.09 and −1.00 GPa, which is a bulk modulus of 52.2 GPa. Each 1% of volume changes a by 0.34%, b by 0.34% and c by 0.21%, and the angles too.", "The r²SCAN gap changes by −47 meV when squeezed and by +47 meV when stretched, so dE/d ln V is 2.35 eV and dE/dP is −45.0 meV per GPa.", "The least direct gap changes by −45 meV when squeezed and by +44 meV when stretched, so its dE/d ln V is 2.23 eV and its dE/dP is −42.7 meV per GPa.", "The remaining notes are on the crystal's structure and ground state.", "The crystal's relaxation moved far from the starting structure."]}, "run_times": {"this_property": ["r²SCAN relaxation in a fixed cell, 9 runs (24 atoms, 126 k-points): from 18 s (3 steps) to 35 s (6 steps) on 16 vCPUs (AMD EPYC), summing to 3.7 min.", "r²SCAN single point with band energies, 3 runs (24 atoms, 36 k-points, bands at 62 k-points): 10 to 12 s each on 16 vCPUs (AMD EPYC), summing to 33 s.", "Together these used 68 vCPU-minutes."]}}